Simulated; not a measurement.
{"formula": "K2RuOsP2", "space_group": "P-4m2", "property": "one free layer's structure and bands, and the energy to peel it off the crystal", "method": {"name": "r²SCAN+rVV10", "program": "dft", "known_error": "In our tests its exfoliation energies lay within the wide scatter of measurements for three crystals and 35% under the one measurement for a fourth, and of gapless layers only graphene has been compared, whose work function it put 0.3 eV too low."}, "notes": ["The layer's values leave out spin–orbit coupling.", "The layer was relaxed with about 14 Å of vacuum between its images, keeping its symmetry, and wasn't tested for distortions or unstable vibrations. Its cell is converged to about 0.3% by its stress, with any steps made between relaxations in fixed cells.", "The space group and the ground state are the bulk crystal's, as are the sizes of the errors in the later notes, though their warnings about the method hold for the layer too."], "caution": "Some of these results are doubtful; see the notes after them.", "structure": {"free_layer": {"layer_group_in_its_standard_setting": "p-4m2", "cell": {"a": 4.016, "b": 4.016, "gamma": 90.0}, "columns": ["element", "x", "y", "height_Å"], "atoms": [["K", 0.5, 0.0, -2.842], ["K", 0.0, 0.5, 2.842], ["Ru", 0.0, 0.0, 0.0], ["Os", 0.5, 0.5, 0.0], ["P", 0.0, 0.5, -1.173], ["P", 0.5, 0.0, 1.173]], "relaxed_in": "r²SCAN+rVV10"}, "bulk_crystal": {"cell": {"a": 4.016, "c": 10.102}, "sites": [["K", "2g", 0, 0.5, 0.2846], ["Ru", "1a", 0, 0, 0], ["Os", "1b", 0.5, 0.5, 0], ["P", "2g", 0, 0.5, 0.8846]], "relaxed_in": "r²SCAN+rVV10", "starting_structure": "a calculated one from the Open Quantum Materials Database"}}, "values": {"exfoliation_energy_meV_per_Å2": 14.4, "exfoliation_energy_meV_per_atom": 39, "layer_band_gap_eV": 0.0, "layer_states_at_fermi_level_per_eV_per_atom": 0.26, "layer_work_function_eV": 2.14, "layer_magnetic_order": "none", "layer_thickness_between_outermost_nuclei_Å": 5.68, "layer_strain_when_freed_percent": 0.0, "layer_spacing_in_the_crystal_Å": 10.1, "shortest_contact_between_layers_Å": 5.2}, "ground_state": {"method": "r²SCAN+rVV10", "program": "dft", "energy_above_hull_meV_per_atom": 0, "magnetic_order": "none"}, "notes_on_the_results": {"notes": ["Those differ slightly, which adds to the error of any difference between the runs, and can by itself fail a check.", "The shortest contact between the crystal's layers is K–K, which may be partly a chemical bond, unlike those in the van der Waals crystals of our tests."]}, "run_times": {"this_property": ["r²SCAN+rVV10 single point, 2 runs (6 atoms, 1,372 k-points): 12 to 30 s each on 16 vCPUs (Intel Xeon).", "r²SCAN+rVV10 single point, 4 runs (6 atoms, 196 k-points, cell with vacuum): from 32 s to 2.1 min (spin-polarised) on 4 vCPUs (Intel Xeon), summing to 5.1 min.", "r²SCAN+rVV10 relaxation in a fixed cell, 2 runs (6 atoms, 196 k-points, cell with vacuum, 4 steps): 33 to 36 s each on 16 vCPUs (Intel Xeon).", "r²SCAN+rVV10 single point with band energies (6 atoms, 196 k-points, bands at 96 k-points, cell with vacuum): 35 s on 16 vCPUs (Intel Xeon).", "Together these used 59 vCPU-minutes."]}}